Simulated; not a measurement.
{"formula": "Sc2Ni2Sn", "space_group": "Immm", "property": "plasma frequency and Fermi velocity", "method": {"name": "r²SCAN", "program": "The DFT code and BoltzTraP2 26.3.1", "known_error": "In our tests on 28 metals, its plasma frequencies missed the measured ones by 13% in the median and were mostly too high, most of all in the magnets Fe and FeSn, at 1.7 and 2.6 times the measured."}, "notes": ["BoltzTraP2 interpolated the bands from 1024 irreducible k-points. The sums over the Fermi surface are at 300 K, without spin–orbit coupling. The plasma frequency is Drude's, unscreened. All electrons are taken to have one mean free path λ, which isn't calculated. Correlations that make electrons heavier are left out."], "structure": {"cell": {"a": 4.229, "b": 5.337, "c": 7.579}, "sites": [["Sc", "4i", 0, 0, 0.2965], ["Ni", "4g", 0, 0.2821, 0], ["Sn", "2b", 0, 0.5, 0.5]], "relaxed_in": "r²SCAN", "starting_structure": "a calculated one from the Alexandria database"}, "values": {"plasma_frequency_eV": 3.81, "rms_fermi_velocity_1e5_m_per_s": 3.89, "resistivity_times_mean_free_path_1e-16_ohm_m2": 15.1, "lowest_plasma_frequency_eV": 2.2, "highest_plasma_frequency_eV": 4.78, "resistivity_times_mean_free_path_along_best_axis_1e-16_ohm_m2": 10.1, "resistivity_times_mean_free_path_along_worst_axis_1e-16_ohm_m2": 36.1}, "ground_state": {"method": "r²SCAN", "program": "dft", "energy_above_hull_meV_per_atom": 34, "magnetic_order": "none"}, "notes_on_the_results": {"notes": ["The plasma frequency is 4.78 eV along c, 3.98 along a and 2.20 along b, with a root mean square of 3.81. On their own k-mesh, these sums have 0.63 states per eV and atom at the Fermi level.", "The resistivity times λ is 10.1 × 10⁻¹⁶ Ω m² along c, 13.9 along a and 36.1 along b, with a harmonic mean of 15.1.", "The remaining notes are on the crystal's structure and ground state.", "Another structure of this formula, a measured one (COD 1539766) in space group P4/mbm, lies 21 meV per atom below the crystal."]}, "run_times": {"this_property": ["r²SCAN single point with band energies, 4 runs (5 atoms, 576 k-points): from 17 s (bands at 152 k-points) to 23 s (bands at 320 k-points) on 4 vCPUs (Intel Xeon), summing to 82 s.", "r²SCAN single point with band energies (5 atoms, 576 k-points, bands at 1,024 k-points): 9 s on 16 vCPUs (Intel Xeon).", "BoltzTraP2, band interpolation and Boltzmann transport, 3 runs (5 atoms, 5 bands): from 5 s (381 irreducible k-points) to 7 s (1,024 irreducible k-points) on 4 vCPUs (Intel Xeon), summing to 18 s.", "Together these used 9.1 vCPU-minutes."]}}